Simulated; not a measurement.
{"formula": "Sc4Pd3Sn", "space_group": "R-3m", "property": "electric field gradients and quadrupole couplings", "method": {"name": "r²SCAN", "program": "our DFT code", "known_error": "In our tests on 74 crystals, 83 quadrupole couplings of various elements lay typically 10% from the measured ones, and within 25% four times in five, though small ones can be far off."}, "notes": ["The gradients are for atoms at rest. Vzz is the tensor's principal value of largest size. A coupling is the size of eQVzz/h, for the isotope's tabulated quadrupole moment Q (Stone, IAEA, INDC(NDS)-0833, 2021). A site's number counts its element's sites in the structure's order.", "Spin–orbit coupling is left out, which can move the gradients at and beside Sn. In our tests it moved some heavy elements' by next to nothing, and Bi's in Bi₂Se₃ by over half."], "caution": "Some of these results are doubtful; see the notes after them.", "values": {"sites": {"Sc1": {"Vzz_1e21_V_per_m2": -0.31, "asymmetry": 0.0, "Vzz_axis": "along c (towards a neighbouring Pd)", "isotope": "45Sc", "quadrupole_coupling_size_MHz": 1.67, "highest_NQR_line_MHz": 0.359}, "Sc2": {"Vzz_1e21_V_per_m2": 0.0}, "Pd1": {"Vzz_1e21_V_per_m2": 1.42, "asymmetry": 0.0, "isotope": "105Pd", "quadrupole_coupling_size_MHz": 22.7, "highest_NQR_line_MHz": 6.8}, "Pd2": {"Vzz_1e21_V_per_m2": -0.72, "asymmetry": 0.0, "isotope": "105Pd", "quadrupole_coupling_size_MHz": 11.6, "highest_NQR_line_MHz": 3.47}, "Sn": {"Vzz_1e21_V_per_m2": -2.74, "asymmetry": 0.0}}}, "structure": {"cell": {"a": 4.753, "c": 23.303}, "sites": [["Sc", "6c", 0, 0, 0.1176], ["Sc", "6c", 0, 0, 0.3695], ["Pd", "3a", 0, 0, 0], ["Pd", "6c", 0, 0, 0.2435], ["Sn", "3b", 0, 0, 0.5]], "relaxed_in": "r²SCAN", "starting_structure": "a calculated one from the Alexandria database"}, "ground_state": {"method": "r²SCAN", "program": "our DFT code", "energy_above_hull_meV_per_atom": 38, "magnetic_order": "none"}, "notes_on_the_results": {"notes": ["At Sc1, a coarser mesh of k-points changes the gradient by 11%.", "At Sc2, Vzz is under 0.005 in size, and is counted as zero.", "The gradient at Pd1 and Pd2 is what is left of large parts that cancel. In our repeats of gradients over 0.3 × 10²¹ V/m² that passed our other checks, our DFT code's and VASP's sizes differed by over a quarter at 3 of 36 sites of Pd and 12 of 55 of Pt.", "At Pd1, Pd2 and Sn, a coarser mesh of k-points may change the gradient by up to a quarter, or by 0.04 × 10²¹ V/m² where it is small."]}, "run_times": {"this_property": ["Our DFT code, r²SCAN single point with electric field gradients, 2 runs (8 atoms): 8 s (1,323 k-points) and 14 s (2,916 k-points) on 16 vCPUs (AMD EPYC)."]}}